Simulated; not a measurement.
{"formula": "TmFeO3", "space_group": "Pnma", "property": "the electronic and static permittivities, Born charges and optical vibrations at Γ", "method": {"name": "the dielectric response, starting from the crystal as relaxed in r²SCAN+D4", "program": "our DFT code", "run_in": "r²SCAN+D4, with HSE06's ε∞", "as_run": ["Our DFT code calculated the vibrations at Γ and the Born charges in r²SCAN+D4, from the forces and the Berry phases with atoms moved, for the relaxed crystal, in its magnetic order. Perturbation theory here doesn't take that functional with spin, so the electronic permittivity is HSE06's, on the same structure. In our tests HSE06's electronic permittivity was 5% below the measured one in MnO, and 7 to 25% below PBEsol+U's in four oxides."], "by_quantity": ["birefringence: HSE06, on the structure from r²SCAN+D4, of the electrons alone, at long wavelengths; in size", "electronic permittivity: HSE06, on the structure from r²SCAN+D4", "refractive index: HSE06, on the structure from r²SCAN+D4, of the electrons alone, at long wavelengths"], "in_general": "Perturbation theory gives the electronic permittivity and, except in most magnets, the Born charges. Where it can't take the ground state's functional, another stands in. Harmonic vibrations give the ions' part. Against measurements, r²SCAN's electronic permittivity was typically 5% off (HSE06's 2%), at worst 31% high or 66% low, and the top frequency 3%. Across 120 crystals, r²SCAN's static permittivity was typically 4% off below 20, and 21% above. Our DFT code gives the electrons' response and force constants. A repeat uses VASP. Our own scripts take slopes where runs give only forces or Berry phases, impose symmetry and sum rules, find the modes, and apply Gonze and Lee's formulas.", "caveats": ["Our PAW files hold the 4f electrons of Tm in the core, as those of a trivalent ion, so its 4f moments and levels are left out unless a method treats that shell by name."]}, "notes": ["Our DFT code calculated the vibrations at Γ and the Born charges in r²SCAN+D4, from the forces and the Berry phases with atoms moved, for the relaxed crystal, in its magnetic order. Perturbation theory here doesn't take that functional with spin, so the electronic permittivity is HSE06's, on the same structure. In our tests HSE06's electronic permittivity was 5% below the measured one in MnO, and 7 to 25% below PBEsol+U's in four oxides."], "values": {"electronic_permittivity": "4.94 (in HSE06, on the structure from r²SCAN+D4)", "static_permittivity": 27.9, "refractive_index": "2.222 (in HSE06, on the structure from r²SCAN+D4)", "birefringence": "0.06 (in HSE06, on the structure from r²SCAN+D4)", "lowest_optical_vibration_at_Γ_in_cm⁻¹": "70 (in r²SCAN+D4)", "highest_vibration_at_Γ_without_the_longitudinal_shift_in_cm⁻¹": "635 (in r²SCAN+D4)", "highest_vibration_at_Γ_with_the_longitudinal_shift_in_cm⁻¹": 702}, "structure": {"cell": {"a": 5.55, "b": 7.526, "c": 5.178}, "sites": [["Tm", "4c", 0.0741, 0.25, 0.4779], ["Fe", "4a", 0, 0, 0], ["O", "4c", 0.4548, 0.25, 0.6216], ["O", "8d", 0.1928, 0.5617, 0.6893]], "relaxed_in": "r²SCAN+D4", "starting_structure": "a measured one from the Crystallography Open Database"}, "notes_on_the_results": {"notes": ["Electronic permittivity ε∞, with the ions held: 5.08 along a, 4.81 along b and 4.93 along c, with a mean of 4.94. Well below the gap and above the vibrations, the mean gives a refractive index of 2.222, and the birefringence is 0.060.", "Born charges in e, as means over directions: Tm +3.80 (principal values +3.53, +3.69 and +4.16), Fe +4.30, O1 −2.71 (principal values −3.34, −2.82 and −1.96), O2 −2.70 (principal values −3.54, −2.39 and −2.15).", "Static permittivity, with the ions free and the cell held: 25.9 along a, 31.0 along b and 26.7 along c, with a mean of 27.9. Of the 22.9 that the ions add to the mean, 4.25 comes from the vibration at 147 cm⁻¹ (kinetic energy 59% O, 27% Tm and 15% Fe), 3.21 from that at 235 cm⁻¹ (57% O and 38% Fe) and 3.16 from that at 243 cm⁻¹ (69% Fe and 29% O). The lowest vibration that adds 0.1 or more is at 110 cm⁻¹ (79% Tm and 18% Fe), and adds 0.13. The polar vibrations' mean frequency, weighted by what each adds and taken over inverse squares, is 217 cm⁻¹.", "Optical vibrations at Γ, without the longitudinal shift, run from 70 to 635 cm⁻¹, and number 57. The lowest one's kinetic energy is 77% Tm and 14% O, and the highest one's 100% O. With the field that a long polar wave brings, the highest frequency in any direction is 702 cm⁻¹, and that vibration's kinetic energy is 81% O and 15% Fe.", "For comparison, the crystal was relaxed again and calculated wholly in PBEsol, with a U of 3.5 eV on Fe, without dispersion forces. Its volume there is 0.4% larger. That gives a mean electronic permittivity of 6.37 and a static one of 27.0, with the lowest vibration at 67 cm⁻¹."]}, "run_times": {"this_calculation": ["Our DFT code, r²SCAN+D4 finite-difference Γ-point phonons with their ground state (20 atoms, 72 k-points, spin-polarised): 6.2 min on 16 vCPUs (AMD EPYC).", "Our DFT code, r²SCAN+D4 single point with Berry-phase polarisation, 18 runs (20 atoms, 144 k-points, spin-polarised): 53 s to 3.7 min each on 16 vCPUs, summing to 29 min.", "Our DFT code, HSE06 single point (20 atoms, 24 k-points, spin-polarised): 2.6 min on 16 vCPUs (Intel Xeon).", "Our DFT code, HSE06 DFPT permittivity and Born charges with their ground state (20 atoms, 24 k-points, spin-polarised): 6.1 min on 32 vCPUs (AMD EPYC).", "Our DFT code, PBEsol+U single point (20 atoms, 54 k-points, spin-polarised): 43 s on 4 vCPUs (Intel Xeon).", "Our DFT code, PBEsol+U single point (20 atoms, 200 k-points, spin-polarised): 37 s on 16 vCPUs (Intel Xeon).", "Our DFT code, PBEsol+U relaxation (20 atoms, 54 k-points, spin-polarised, 7 steps): 47 s on 16 vCPUs (Intel Xeon).", "Our DFT code, PBEsol+U single point with band energies, 2 runs (20 atoms, 200 k-points, spin-polarised): 24 s (bands at 101 k-points) and 25 s (bands at 35 k-points) on 16 vCPUs (AMD EPYC).", "Our DFT code, PBEsol+U DFPT Γ-point phonons, permittivity and Born charges with their ground state (20 atoms, 72 k-points, 288-point k-mesh for the field's response in a reduced basis, spin-polarised): 12 min on 16 vCPUs (AMD EPYC).", "Together these used 17 vCPU-hours."]}}